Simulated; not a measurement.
{"material": "amorphous Zr₀.₈Sr₀.₂O₁.₁N₀.₄₇ on GaN", "family": "amorphous insulators on GaN and silicon carbide", "design": {"channel": "GaN", "host": "Zr", "guest": "Sr", "share": 0.2, "nitrogen": 0.3}, "what": "band alignment of amorphous Zr₀.₈Sr₀.₂O₁.₁N₀.₄₇ on GaN(0001)", "method": "The line-up is the mean of 10 stacks in r²SCAN, and the insulator's edges are the median of 6 vibrating cells in dielectric-dependent PBE0. All were quenched with the learned potential PET-MAD. The channel's edges are HSE06's, with spin–orbit coupling. The code is our DFT code, but for the channel's lattice and spin–orbit shift and the permittivity, which are VASP's. The interfaces are abrupt, with no interlayer. A stack has a gap if r²SCAN gives it over 0.3 eV at its one k-point. The others are averaged in, and the barriers are unsound if they are the majority. The optical permittivity is from r²SCAN in VASP.", "check_against_measurements": {"summary": "Barriers for holes were compared with 18 photoemission values from three groups, mostly of simple oxides on GaN. A change of insulator within one group's values was 0.63 eV off, against 1.03 eV for predicting no change, but among the metal oxides alone it was hardly better than predicting no change. Barriers for electrons failed the same check (1.6 eV off, no better than no change), and oxynitrides, the interface's own dipole and the other properties are unchecked.", "properties": {"barrier for holes": {"bar": "missed, with an error in a change of 0.63 eV, where 0.5 was allowed and predicting no change gives 1.03", "least_change_taken_as_resolved": "0.65 eV"}}, "failed": {"barrier for electrons": "an error in a change of 1.63 eV, against a bar of 0.50 and 1.60 for predicting no change"}}, "known_limit": "Against 12 measured cases on GaN and SiC, ten of this method's conduction edges were within about 0.8 eV, as often high as low. MgO's was about 3 eV too low, and that of an oxide of Al and Ti 1.5 eV too high. So a change in the barrier for electrons between insulators was no better than predicting none.", "caveats": ["By our own rule, a cell is partly crystallised if its cations' strongest Bragg peak is over half a perfect crystal's. Glassy ones have 0.15 to 0.4 of it, and some lie between.", "The hybrid's gaps of these glasses can miss those of real films by about 2 eV either way. Silica's is 9.9 eV against a measured 8.9 (Afanas'ev and Stesmans, 2000), and MgO's barriers on GaN are 2.3 eV for holes and 0.1 for electrons, against a measured 1.2 and 2.8 (Supardan and colleagues, 2019)."], "against_photoemission": "This very pair wasn't compared. In the check's ZrO₂ on GaN, the insulator's conduction edge over the channel's valence edge is 0.32 eV below one group's measured value, and the barrier for holes is 0.75 eV above one group's measured value. Nitrogen moves the valence edge, and this design may miss by another amount.", "percent_of_stacks_with_a_gap": 100.0, "channel_gap_ev": 3.154, "values": {"electron_barrier_ev": 1.219, "hole_barrier_ev": -0.367, "insulator_gap_ev": 4.006, "density_g_cm3": 5.103, "optical_permittivity": 5.008}, "standard_errors_of_sampling": {"electron_barrier_ev": 0.098, "hole_barrier_ev": 0.077, "insulator_gap_ev": 0.098, "density_g_cm3": 0.042, "optical_permittivity": 0.065}, "partly_crystallised_but_counted_with_the_rest": {"stacks": "0 of 10", "cells_of_the_glass": "0 of 6"}, "definitions": "The barrier for holes is the channel's valence edge less the insulator's, and that for electrons is the insulator's conduction edge less the channel's. By our own rule, the glass's valence edge passes over one filled level for every 20 anions, which in oxides usually puts it 0.2 to 0.7 eV under the highest, and with nitrogen can put it further. Its conduction edge passes over up to as many empty levels that are spread over fewer than ten atoms.", "run_times": ["r²SCAN and HSE06 on the channel's crystal in our DFT code (4 atoms): 11 s on 16 vCPUs (Intel Xeon).", "melt, quench and vibrations of the glass with PET-MAD, 6 runs (103 atoms): 881 to 2,133 s each on 4 vCPUs (AMD EPYC, Intel Xeon).", "r²SCAN relaxation of the glass in our DFT code, 6 runs (103 atoms): 178 to 1,825 s each on 16 vCPUs (AMD EPYC).", "levels of the glass in our DFT code, once with HSE06 and twice with dielectric-dependent PBE0, 6 runs (103 atoms): 225 to 472 s each on 16 vCPUs (AMD EPYC, Intel Xeon).", "melt and quench of the insulator on the channel with PET-MAD, 10 runs (284 atoms): 1,249 to 4,501 s each on 16 vCPUs (AMD EPYC).", "r²SCAN relaxation of the stack in our DFT code, 10 runs (374 atoms): 366 to 1,311 s each on 16 vCPUs (AMD EPYC, Intel Xeon)."]}